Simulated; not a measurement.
{"formula": "Li2TlInCl6", "space_group": "R-3", "property": "refractive index and optical absorption", "method": {"name": "r²SCAN+rVV10 by independent particles, moved to HSE06's gap, without excitons, local fields, phonons or spin–orbit coupling", "program": "dft", "known_error": "In our tests on 54 crystals with direct gaps over 1.2 eV, it missed the refractive index measured below the gap by 3% on average, while Abbe numbers were about a quarter too high, and absorption near the edge was often only half the measured."}, "notes": ["If p, d or f levels of Tl form a band edge, spin–orbit coupling mixes them, which can shrink the spread between polarisations.", "The onsets rest on HSE06's gap, which is too narrow in such halides, and leave out excitons, which lower a real edge and so take back part of that error. In our tests on five, that gap lay from 1.5 eV under the measured edge of absorption to 0.3 above it.", "In our tests on five halides of Tl or Pb, HSE06's gap with the coupling was 0.4 to 1.0 eV narrower than the measured one.", "Coordinates of k are in the reciprocal axes of the conventional cell.", "The remaining notes are on the crystal's structure and ground state.", "Without spin–orbit coupling, the gap in r²SCAN+rVV10 of a halide of Tl or Pb is typically about 10% too narrow."], "caution": "Some of these results are doubtful; see the notes after them.", "values": {"refractive_index_at_long_wavelengths": 1.77, "electronic_permittivity": 3.15, "refractive_index_at_589_nm": 1.81, "refractive_index_at_589_nm_by_polarisation": {"across c": 1.79, "along c": 1.84}, "birefringence_at_long_wavelengths": 0.042, "birefringence_at_589_nm": 0.048, "abbe_number": 30, "onset_of_direct_absorption_at_1_per_μm_eV": 4.6, "onset_above_band_gap_eV": 0.08, "onset_of_direct_absorption_at_10_per_μm_eV": 4.88, "direct_absorption_at_589_nm_per_μm": 0, "efficiency_of_an_ideal_solar_cell_0.5_μm_thick_by_direct_absorption_percent": 0.0}, "structure": {"cell": {"a": 6.372, "c": 22.523}, "sites": [["Li", "6c", 0, 0, 0.1702], ["Tl", "3a", 0, 0, 0], ["In", "3b", 0, 0, 0.5], ["Cl", "18f", -0.0029, 0.327, 0.5626]], "relaxed_in": "r²SCAN+rVV10", "starting_structure": "a calculated one from the Alexandria database"}, "ground_state": {"method": "r²SCAN+rVV10", "program": "dft", "energy_above_hull_meV_per_atom": 20, "magnetic_order": "none"}, "notes_on_the_results": {"notes": ["Every transition is moved up by 0.60 eV, which makes the least direct gap 4.59 eV, as in HSE06. The band gap in HSE06 is 4.52 eV, and without phonons nothing is absorbed between the two.", "The transition across r²SCAN+rVV10's least direct gap, at the zone-boundary point k = (0, 0, 1.5), is allowed: its Kane energy 2|p|²/m is 2.36 eV, as a mean over polarisations (0.00 across c and 7.1 along c).", "Some polarisation reaches 1 per μm at 4.59 eV, and at 4.86 eV all of them do, a spread of 0.27 eV. By axis, it is first reached at 4.86 eV across c and 4.59 eV along c.", "Up to 12 eV, the mean ε₂, smoothed by 0.1 eV, has peaks of 1.3 at 5.0 eV, 2.7 at 6.3 eV and 4.5 at 7.4 eV.", "Spin–orbit coupling, which is left out, narrows the least direct gap by 0.08 eV, and may move the onsets by as much."]}, "run_times": {"this_property": ["HSE06 single point with band energies (10 atoms, 25 k-points, bands at 4 k-points): 12 s on 16 vCPUs (AMD EPYC).", "r²SCAN+rVV10 single point with independent-particle optics (10 atoms, 81 k-points, 85 bands, k·p interpolation between the k-points): 35 s on 4 vCPUs (Intel Xeon).", "r²SCAN+rVV10 single point with independent-particle optics (10 atoms, 81 k-points, 1 k-point for the optics, 24 empty bands): 26 s on 4 vCPUs (Intel Xeon).", "Together these used 7.3 vCPU-minutes."]}}